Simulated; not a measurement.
{"series": "Capture at the (-3/-4) level of Os on a cation's site, in several hosts", "what_changes": "the host", "about": "These values are gathered from the members' own records, and the series may have further members that aren't given here. A pair of members is compared in the methods that have both. The methods disagree on it if two put it in opposite orders, each by more than any stated margin, and it's otherwise too close to tell if one is within that margin. Signs are counted likewise. A percentage is null where the mean size is within the margin. Agreement between methods doesn't show that they're right.", "quantities": [{"quantity": "the level above the valence band, in eV", "methods_and_checks": ["DFT, in supercells of 120 to 224 sites, with the screened hybrid HSE06, r²SCAN with 1/ε∞ of exact exchange (DD-r²SCAN), the middle-range hybrid HISS and plain r²SCAN. Each has its own band edges and its own curves, along the line between the two charges' minima. A small v is a vacancy. HSE06's levels passed their lab check, missing 55 measured ones, mostly in Si, Ge and GaN, by 0.13 eV on average (10% of the gap), while HISS's and r²SCAN's failed it. HSE06's differences within a host missed by 0.14 eV, nearly their own mean size, its only three in oxides were about 0.4 eV too shallow, and no gate oxide or silicon nitride was checked."], "members": [{"member": "Os_Hf in monoclinic HfO₂", "note": "-3 is never the stable charge. Its own record has further notes.", "HSE06": 4.31, "DD-r²SCAN": 4.83, "HISS": 5.1, "r²SCAN": 3.47}, {"member": "Os_Si in β-Si₃N₄", "note": "-4 is never the stable charge. Its own record has further notes.", "HSE06": 4.8, "DD-r²SCAN": 5.26, "r²SCAN": 4.14}], "agreement": {"margin": 0.03, "all methods": {"on_each_member's_sign": {"agree": 2, "disagree": 0}, "on_each_pair's_order": {"agree": 1, "disagree": 0}}, "DD-r²SCAN against HSE06": {"on_each_member's_sign": {"agree": 2, "disagree": 0}, "on_each_pair's_order": {"agree": 1, "disagree": 0}, "mean_difference": 0.49, "mean_absolute_difference_as_percent_of_the_mean_size": 10.8, "mean_absolute_difference_in_changes_between_members_as_percent_of_their_mean_size": 12.2}, "r²SCAN against HSE06": {"on_each_member's_sign": {"agree": 2, "disagree": 0}, "on_each_pair's_order": {"agree": 1, "disagree": 0}, "mean_difference": -0.75, "mean_absolute_difference_as_percent_of_the_mean_size": 16.5, "mean_absolute_difference_in_changes_between_members_as_percent_of_their_mean_size": 36.7}}}, {"quantity": "the mean of the two charges' relaxation energies, in eV", "methods_and_checks": ["DFT, in supercells of 120 to 224 sites, with the screened hybrid HSE06, r²SCAN with 1/ε∞ of exact exchange (DD-r²SCAN), the middle-range hybrid HISS and plain r²SCAN. Each has its own band edges and its own curves, along the line between the two charges' minima. A small v is a vacancy. These missed their lab check: 20 in HSE06, mostly in GaN, were too large by 0.17 eV on average (53% of their mean), as an offset and not a factor, though changes within a host were good to 28%."], "members": [{"member": "Os_Hf in monoclinic HfO₂", "note": "-3 is never the stable charge. Its own record has further notes.", "HSE06": 0.94, "DD-r²SCAN": 0.98, "HISS": 1.02, "r²SCAN": 0.86}, {"member": "Os_Si in β-Si₃N₄", "note": "-4 is never the stable charge. Its own record has further notes.", "HSE06": 1.0, "DD-r²SCAN": 1.07, "r²SCAN": 0.94}], "agreement": {"margin": 0.03, "all methods": {"on_each_member's_sign": {"agree": 2, "disagree": 0}, "on_each_pair's_order": {"agree": 1, "disagree": 0}}, "DD-r²SCAN against HSE06": {"on_each_member's_sign": {"agree": 2, "disagree": 0}, "on_each_pair's_order": {"agree": 1, "disagree": 0}, "mean_difference": 0.055, "mean_absolute_difference_as_percent_of_the_mean_size": 5.7, "mean_absolute_difference_in_changes_between_members_as_percent_of_their_mean_size": 50.0}, "r²SCAN against HSE06": {"on_each_member's_sign": {"agree": 2, "disagree": 0}, "on_each_pair's_order": {"agree": 1, "disagree": 0}, "mean_difference": -0.07, "mean_absolute_difference_as_percent_of_the_mean_size": 7.2, "mean_absolute_difference_in_changes_between_members_as_percent_of_their_mean_size": 33.3}}}, {"quantity": "the classical barrier to capturing an electron, in eV, where the level is in the gap and the curves give one under 2.5", "methods_and_checks": ["DFT, in supercells of 120 to 224 sites, with the screened hybrid HSE06, r²SCAN with 1/ε∞ of exact exchange (DD-r²SCAN), the middle-range hybrid HISS and plain r²SCAN. Each has its own band edges and its own curves, along the line between the two charges' minima. A small v is a vacancy. These missed their lab check: half of 16 in HSE06 were 0.12 to 2.3 eV where the measured activation energy is under 0.09, so a high one doesn't show that the real capture is slow."], "members": [{"member": "Os_Hf in monoclinic HfO₂", "note": "-3 is never the stable charge. Its own record has further notes.", "HSE06": 0.06, "HISS": 0.05, "r²SCAN": 0.02}, {"member": "Os_Si in β-Si₃N₄", "note": "-4 is never the stable charge. Its own record has further notes.", "HSE06": 0.0, "DD-r²SCAN": 0.08, "r²SCAN": 0.01}]}]}